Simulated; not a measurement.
{"formula": "CsAgZrSeS2", "space_group": "P2_1/m", "property": "effective masses", "method": {"name": "r²SCAN+rVV10 without spin–orbit coupling or phonons, as the bare bands' conductivity masses, averaged over each edge's carriers at 300 K", "program": "The DFT code and BoltzTraP2 26.3.1"}, "notes": ["A carrier's mass is the harmonic mean over directions.", "The distance to the next band is the least at one k-point, among the states within 0.1 eV of the edge.", "Coordinates of k are in the reciprocal axes of the conventional cell.", "The remaining notes are on the crystal's structure and ground state.", "r²SCAN+rVV10 puts Cu's and Ag's filled d levels too high, so such a compound's gap is typically 0.6 to 1.1 eV too narrow, and can close."], "caution": "Some of these results are doubtful; see the notes after them.", "values": {"electron_mass_mₑ": 0.96, "electron_masses_by_direction_mₑ": {"along b": 0.43, "at 6° from the normal to the bc plane": 1.8, "at 6° from c": 4.1}, "electron_density_of_states_mass_mₑ": 1.3, "effective_density_of_conduction_states_at_300_K_per_cm3": 3.7e+19, "conduction_bottom_at": "zone-boundary point k = (0, 0, 0.5)", "distance_to_the_next_conduction_band_eV": 0.15, "hole_mass_mₑ": 0.78, "hole_masses_by_direction_mₑ": {"along b": 0.35, "along [101]": 1.0, "at 9° from [10−1]": 42}, "hole_density_of_states_mass_mₑ": 1.6, "effective_density_of_valence_states_at_300_K_per_cm3": 5e+19, "valence_top_at": "Γ", "distance_to_the_next_valence_band_eV": 0.58}, "structure": {"cell": {"a": 8.762, "b": 3.889, "c": 10.118, "beta": 113.21}, "sites": [["Cs", "2e", 0.2414, 0.25, 0.261], ["Ag", "2e", 0.07, 0.25, 0.6073], ["Zr", "2e", 0.6831, 0.25, 0.1506], ["Se", "2e", 0.7368, 0.25, 0.428], ["S", "2e", 0.1292, 0.25, 0.8701], ["S", "2e", 0.5279, 0.25, 0.8727]], "relaxed_in": "r²SCAN+rVV10", "starting_structure": "a calculated one from the Open Quantum Materials Database"}, "ground_state": {"method": "r²SCAN+rVV10", "program": "dft", "energy_above_hull_meV_per_atom": 0, "magnetic_order": "none"}, "notes_on_the_results": {"notes": ["The gap of these bands, 0.65 eV, is well under HSE06's with spin–orbit coupling, 1.12, so their edges may be other states than the real ones, or have other shapes."], "on_the_method": {"known_error": "These bands' gap is far from HSE06's, which our tests don't cover, and a light band's mass can then be off by a factor of two or more."}}, "run_times": {"this_property": ["r²SCAN+rVV10 single point with band energies, 6 runs (12 atoms, 72 k-points): from 13 s (bands at 52 k-points) to 31 s (bands at 320 k-points) on 16 vCPUs (Intel Xeon), summing to 2.0 min.", "BoltzTraP2, band interpolation and Boltzmann transport (12 atoms, 3 bands, 671 irreducible k-points): 21 s on 4 vCPUs (Intel Xeon).", "Together these used 34 vCPU-minutes."]}}